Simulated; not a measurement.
{"formula": "ZnTiO3", "space_group": "R3c", "property": "band gap under pressure", "method": {"name": "r²SCAN, from cells of slightly less and more volume with the shape and atoms relaxed, at 0 K", "program": "dft", "known_error": "In our tests of r²SCAN on nine mostly stiff crystals without moments, the gap's dE/d ln V was on average 1.0 eV from the measured one and its dE/dP 7 meV per GPa, though a soft crystal's error per GPa can be many times that."}, "notes": ["The remaining notes are on the crystal's structure and ground state.", "A real form can lie above another if it is made at high pressure or temperature. DFT can also misrank two forms, as r²SCAN puts rutile above anatase, and hcp Co above bcc.", "In a wide-gap oxide of Ti, V, Nb, Ta, Mo or W, the gap in r²SCAN is typically 0 to 15% below the measured edge of absorption, by our tests."], "caution": "Some of these results are doubtful; see the notes after them.", "structure": {"cell": {"a": 5.084, "c": 13.745}, "sites": [["Zn", "6a", 0, 0, 0], ["Ti", "6a", 0, 0, 0.2206], ["O", "18b", 0.0431, 0.3434, 0.2833]], "relaxed_in": "r²SCAN", "starting_structure": "a calculated one from the Materials Project"}, "values": {"gap_slope_with_pressure_meV_per_GPa": null, "gap_slope_with_log_volume_eV": null, "least_direct_gap_slope_with_log_volume_eV": null, "hydrostatic_bulk_modulus_GPa": 192}, "ground_state": {"method": "r²SCAN", "program": "dft", "energy_above_hull_meV_per_atom": 35, "band_gap_eV": 3.28, "magnetic_order": "none"}, "notes_on_the_results": {"notes": ["With 2% less and more volume (steps of 0.02 in ln V), and the shape and atoms relaxed, the pressure changes by +4.07 and −3.63 GPa, which is a bulk modulus of 192 GPa. Each 1% of volume changes a by 0.26% and c by 0.47%.", "The r²SCAN gap changes by −5 meV when squeezed and by +15 meV when stretched. Those make no single slope. The squeezed side alone gives a dE/d ln V of 0.26 eV and the stretched side 0.73, and neither counts as a result.", "The least direct gap changes by −21 meV when squeezed and by +32 meV when stretched. Those make no single slope. The squeezed side alone gives a dE/d ln V of 1.07 eV and the stretched side 1.61, and neither counts as a result.", "The remaining notes are on the crystal's structure and ground state.", "Another structure of this formula, one from the Materials Project in space group R-3, lies 26 meV per atom below the crystal."]}, "run_times": {"this_property": ["r²SCAN relaxation in a fixed cell, 5 runs (10 atoms, 432 k-points): from 9 s (4 steps) to 16 s (6 steps) on 16 vCPUs (AMD EPYC), summing to 62 s.", "r²SCAN single point with band energies, 3 runs (10 atoms, 108 k-points, bands at 34 k-points): 5 to 11 s each on 4 vCPUs, summing to 26 s.", "Together these used 18 vCPU-minutes."]}}